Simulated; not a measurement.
{"formula": "SrPdCuAs2", "space_group": "P4/nmm", "property": "optical response and colour of a metal", "method": {"name": "r²SCAN", "program": "dft", "known_error": "In our tests on 21 metals, its reflectance near 633 nm missed the measured one by 4 percentage points in the median, but by 19 to 28 in copper, TiN and AuAl₂, and in an earlier test by 38 in VN."}, "notes": ["The spectrum is that of independent particles, without local fields or spin–orbit coupling. The free electrons' damping isn't calculated, but taken as 0.1 eV. The transitions between bands are smeared by 0.1 eV, and their lifetimes, which would smooth peaks and dips, are left out.", "A reflectance is a flat surface's at normal incidence, and the colour is that of its mirror reflection in daylight. They and ε are means over polarisations. The film is free-standing and has that mean ε, and the sunlight is AM1.5G. The sphere is far smaller than the wavelength, and a value for a range is a mean over photon energy. The dip is the lowest clear local minimum from 390 to 750 nm, and its place is only rough.", "r²SCAN puts the filled d bands of Cu too high, so any transitions from them begin too low, in a true metal by some tenths of an eV.", "The lowest plasmon is taken as the first energy at which ε₁ rises through zero with an ε₂ under 2, or under 5 if that zero is sharp. The strongest peak of energy loss can lie far higher. Over 8 eV ε₁ often grazes zero, so the plasmon can be many eV wide, and another zero could have counted. Its energy hasn't been tested against measurement."], "structure": {"origin_choice": 2, "cell": {"a": 4.419, "c": 9.848}, "sites": [["Sr", "2c", 0.25, 0.25, 0.253], ["Pd", "2a", 0.75, 0.25, 0], ["Cu", "2c", 0.25, 0.25, 0.6179], ["As", "2b", 0.75, 0.25, 0.5], ["As", "2c", 0.25, 0.25, 0.8658]], "relaxed_in": "r²SCAN", "starting_structure": "a calculated one from the Open Quantum Materials Database"}, "values": {"unscreened_plasma_energy_of_free_electrons_eV": 4.13, "least_unscreened_plasma_energy_over_polarisations_eV": 3.46, "polarisation_of_plasmon_and_onset": "across c", "lowest_plasmon_eV": 14.61, "interband_onset_eV": null, "reflectance_percent": {"450 nm": 25, "550 nm": 45, "633 nm": 58, "650 nm": 59}, "permittivity_at_633_nm": {"ε1": -4.7, "ε2": 7.6}, "dip_in_reflectance": {"wavelength_nm": 450, "reflectance_percent": 25}, "interband_ε2": {"0.5 eV": 84, "0.75 eV": 51, "1 eV": 34, "1.25 eV": 15, "1.5 eV": 8.8, "2 eV": 7.3, "3 eV": 6.6, "5 eV": 6.7}, "plasmonic_quality_−ε1/ε2_at_633_nm": 0.62, "colour_CIELAB": {"L*": 73, "a*": 7, "b*": 26, "C*": 27}, "sunlight_absorbed_by_an_opaque_piece_percent": 39, "daylight_through_a_10_nm_film_percent": 55, "width_of_hyperbolic_range_eV": 0.0, "absorption_of_a_small_sphere_in_water_um2_per_um3": {"400 to 700 nm": 28, "700 to 1350 nm": 6.7}, "mean_interband_ε2_from_800_to_2500_nm": 35}, "ground_state": {"method": "r²SCAN", "program": "dft", "energy_above_hull_meV_per_atom": 31, "magnetic_order": "none"}, "notes_on_the_results": {"notes": ["The free electrons' plasma energy is 4.13 eV (4.4 across c and 3.5 along c). The plasmon is given for light polarised across c, where the crystal conducts best. That polarisation's ε₁ first rises through zero at 2.58 eV, but with an ε₂ of 5.5 that is too damped to count as a plasmon. The lowest zero that is sharp, or has little loss, is the plasmon at 14.61 eV.", "Up to 8 eV, the mean ε₂ of the transitions between bands has local peaks of 9.0 at 3.4 eV and 6.3 at 7.4 eV. For light polarised across c, the ε₂ of the transitions between bands is already over 1 at 0.3 eV, the lowest energy that is looked at, so no onset is given. A clear window, in which it stays under 1 just above the plasmon, is looked for only where the plasmon lies under 5 eV.", "At 633 nm, by axis, ε is −7.3 + 6.4i across c and 0.48 + 10i along c. Depending on the polarisation, it reflects 66% across c and 41% along c, a contrast of 25 points.", "Between 0.5 and 5 eV, a small sphere of it in water absorbs with its most prominent peak at 2.24 eV, where its cross-section for each volume is 44 μm² per μm³ and ε is −3.0 + 4.8i for the polarisation that absorbs most. By 5 eV that cross-section has risen further, to 57. The sphere's plasmon needs ε₁ near −3.5 and a small ε₂.", "From 4.61 eV to 6.13 eV, ε₁ is negative for one polarisation and positive for another, and that is the widest of several such stretches. But to count as hyperbolic it has to be larger in size than ε₂ in both, and no such range is 0.05 eV wide. Within that stretch it comes nearest at 4.84 eV, where ε is −0.54 + 6.7i across c and 3.7 + 7.3i along c."]}, "run_times": {"this_property": ["r²SCAN single point with independent-particle optics (10 atoms, 294 k-points, 147-point k-mesh for the optics, 154 bands, k·p interpolation between the k-points): 97 s on 4 vCPUs (Intel Xeon)."]}}